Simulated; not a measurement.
{"formula": "NbFe2Ni9", "space_group": "P4/mmm", "property": "orbital make-up of the electronic states", "method": {"name": "r²SCAN, with Löwdin's projections of the states", "program": "our DFT code", "known_error": "In our tests on 61 crystals, our DFT code and VASP agreed within 0.05 eV on a centre and 1 point on a share nine times in ten, but another choice of orbitals often changes a share by 10 to 60% of itself, and typically moves a centre by 0.1 eV, or by 0.3 for an early metal's d and 0.7 for a metal's p."}, "notes": ["Our DFT code projects the states on free atoms' orbitals, made orthogonal by Löwdin's method, and our own script averages over energy, so counts and shares are approximate.", "A shell's centre is the mean energy of the middle 80% of its filled states, over all its element's atoms, and its marks are the means around their 10% and 90% points. Its count includes its share of the bonds, so a formally empty shell has one too.", "Energies are from the Fermi level, and states are counted down to −12 eV, or −17 for Nb 4d. A shell may have gaps between its marks, so its centre is a mean and needn't be a level. Weight in a distant band can pull a mark far out, and the centre too.", "Densities of states are of both spins, and are converged to about 5%, except beside narrow peaks and in dips. Those at the Fermi level are averaged over about 0.1 eV, so beside a steep edge they take in its tail.", "The rest of the states lies in shells that aren't named, such as most elements' outer s, or in no orbital, as between the atoms. Most metals' empty p shells aren't projected on, so their neighbours' counts and shares take in part of that weight.", "The remaining notes are on the crystal's structure and ground state.", "r²SCAN puts the magnetic metals Cr, Fe and Co too low in energy beside many of their compounds, so one that has been made can seem unstable, most of all where that element is among its competing phases.", "r²SCAN can give a metal moments that are too large, or that the real one lacks, and can choose the wrong order."], "caution": "The crystal's structure or ground state is in some doubt; see the notes after the results.", "structure": {"cell": {"a": 3.565, "c": 10.636}, "sites": [["Nb", "1a", 0, 0, 0], ["Fe", "2g", 0, 0, 0.3397], ["Ni", "1c", 0.5, 0.5, 0], ["Ni", "2e", 0, 0.5, 0.5], ["Ni", "2h", 0.5, 0.5, 0.3365], ["Ni", "4i", 0, 0.5, 0.1733]], "relaxed_in": "r²SCAN", "starting_structure": "a calculated one from the Alexandria database"}, "values": {"filled_shells": {"Nb 4d": {"electrons_per_atom": 4.4, "centre_eV": -3.68, "lower_mark_eV": -5.5, "upper_mark_eV": -1.2}, "Fe 3d": {"electrons_per_atom": 6.5, "centre_eV": -3.91, "lower_mark_eV": -5.6, "upper_mark_eV": -1.5}, "Ni 3d": {"electrons_per_atom": 8.8, "centre_eV": -2.41, "lower_mark_eV": -4.3, "upper_mark_eV": -1.0}}, "states_at_the_fermi_level_per_eV_per_atom": 0.48, "mean_states_per_eV_per_atom_in_ranges_from_the_fermi_level": {"−1.5 to 0 eV": 1.22, "−0.3 to 0 eV": 0.51, "0 to 0.3 eV": 0.4, "0 to 1.5 eV": 0.96}, "shares_at_the_fermi_level_percent": {"Ni 3d": 76, "Fe 3d": 8, "Nb 4d": 6, "the rest": 11}, "states_at_the_fermi_level_per_eV_per_atom_of_its_element": {"Nb 4d": 0.32, "Fe 3d": 0.23, "Ni 3d": 0.49}}, "ground_state": {"method": "r²SCAN", "program": "our DFT code", "energy_above_hull_meV_per_atom": 29, "magnetic_order": "antiferromagnetic", "kind_of_order_is_decided_in_this_method": false}, "notes_on_the_results": {"notes": ["Within 1.5 eV of the Fermi level the density of states, per eV and atom and averaged over about 0.1 eV, is highest (2.73) at the lower end of that range. Within 1.5 eV of the Fermi level it is lowest (0.37) at +0.20 eV.", "The remaining notes are on the crystal's structure and ground state.", "The magnetic order is undecided, since the lowest states are too close to rank with confidence."]}, "run_times": {"this_property": ["Our DFT code, r²SCAN single point with density of states (24 atoms, 300 k-points, 1,296-point k-mesh for the density of states, spin-polarised): 1.8 min on 16 vCPUs (AMD EPYC)."]}}